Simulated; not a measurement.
{"formula": "Ba2ScO4", "space_group": "I4/mmm", "property": "magnetocrystalline anisotropy and orbital moments", "method": {"name": "r²SCAN with spin–orbit coupling, by second variation with a local stand-in for r²SCAN's exchange–correlation kernel in the spins' response", "program": "dft", "known_error": "On 20 ferromagnetic metals in our tests, given their measured structures and orders, it had the measured easy direction for 15 and the anisotropy constant within a factor of two for 10, but another order can reverse its sign."}, "notes": ["These values belong to the calculated collinear order, which may well not be the real one, and another order would have others.", "The finest k-mesh has 3,888 points, with 74 empty bands and a smearing of 0.1 eV.", "An element's sites are numbered as they come in the structure.", "The remaining notes are on the crystal's structure and ground state.", "Without a U, r²SCAN can turn an insulating oxide or halide with moments into a metal.", "r²SCAN can give a metal moments that are too large, or that the real one lacks, and can choose the wrong order."], "structure": {"cell": {"a": 4.175, "c": 13.335}, "sites": [["Ba", "4e", 0, 0, 0.3579], ["Sc", "2a", 0, 0, 0], ["O", "4c", 0, 0.5, 0], ["O", "4e", 0, 0, 0.1591]], "relaxed_in": "r²SCAN", "starting_structure": "a calculated one from the Open Quantum Materials Database"}, "values": {"anisotropy_constant_MJ_per_m3": null}, "ground_state": {"method": "r²SCAN", "program": "dft", "energy_above_hull_meV_per_atom": 57, "magnetic_order": "ferromagnetic"}, "notes_on_the_results": {"notes": ["None of the figures below is given as a value, since it is an oxide or a halide that comes out as a metal, which is often false and then spoils the anisotropy.", "Spin–orbit coupling is added to the collinear state by second variation. In r²SCAN the spin moments within atomic spheres are O1 0.21, O2 0.29 μB. The net spin moment gives μ₀M = 0.10 T.", "The spins come out lying in the plane at right angles to c. Along c they cost 0.0187 meV per magnetic atom more, so K = −0.103 MJ/m³, to within about 0.023 from the k-points and their smearing.", "Orbital moments within atomic spheres, in second variation, with the spins along c and then along a, and positive where parallel to the atom's spin: O1 0.004 and 0.006; O2 0.009 and 0.006 μB."]}, "run_times": {"this_property": ["r²SCAN single point with force-theorem magnetic anisotropy (7 atoms, 486 k-points, spin-polarised): 45 s on 4 vCPUs (AMD EPYC).", "r²SCAN single point with force-theorem magnetic anisotropy (7 atoms, 486 k-points, 3,888-point k-mesh for the non-self-consistent bands, spin-polarised): 40 s on 16 vCPUs (AMD EPYC).", "pymatgen, Ewald sums of magnetic dipoles: 2 s on 4 vCPUs (Intel Xeon).", "Together these used 14 vCPU-minutes."]}}